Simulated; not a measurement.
{"material": "amorphous SiO₂/largely crystalline HfO₂ with an oxide layer of 50% Ca and 50% Pr", "family": "dipole layers between amorphous silica and largely crystalline hafnia", "design": {"dopant": "Pr", "codopant": "Ca", "share": 50}, "added_cations_1e14_per_cm2": {"Ca": 3.63, "Pr": 3.63}, "method": "Learned potentials made this structure. NEP89 quenched the two films, and PET-MAD relaxed them, and then, with every mass set to 25 u, melted the middle of the stack at 5000 K, held it at 3200 K for 4.5 ps, cooled it to 1400 K in 9 ps and then to 100 K, and relaxed it. r²SCAN in our DFT code at 500 eV (PAW, Γ point, dipole correction) then relaxed it for up to 12 steps, towards 0.12 eV/Å. Atoms tagged 0 stayed where the potentials put them, and those tagged 2 moved as one body. The undoped stacks' and crystalline oxides' values were calculated beforehand in our DFT code, with the same PAW files. A threshold shift is the vacuum step of a blank, which is the same stack with a layer of HfO₂, less this stack's. The learned potential is poor for open 4f shells, so it melted La in place of Pr, and only the DFT relaxation tells the two apart. There Pr is trivalent, with its 4f electrons held in the core, so their levels are left out of the gap.", "check_against_measurements": "This method missed its check: for six elements, differences between mean shifts were 0.32 V off, where 0.25 was allowed and predicting no change gives 0.44. That supports a large change's direction, and not its size. The other quantities are unchecked. No measured shift was compared for Ca. No measured shift was compared for Pr.", "limits": "There is no silicon channel, gate metal or fixed charge, and the layer was put at the interface by hand. The potentials have no explicit long-range electrostatics. PET-MAD's energies favour large dipoles more than r²SCAN's do, so it probably exaggerates differences between layers. The slab's free faces can set its gap. The melt's height is fixed by an assumed volume for each oxide, which the added thickness mostly repeats.", "note": "This is one small glass. Its step scatters from glass to glass by 0.6 to 1.2 V, depending on the layer, so only the mean of many is a prediction. A state's shares are as our DFT code divides it among the atoms, and another division would give other shares.", "caution": "Some of these results are doubtful; see the notes after them.", "zero_of_the_shifts": "The blank only adds HfO₂ to HfO₂, which should shift nothing, yet its vacuum step lies 0.26 ± 0.05 V from that of the stack with no layer, for an unknown cause. So the zero of these shifts is unsure by about that much, and those from the blank were mostly more negative than the measured ones.", "threshold_shift_of_all_cells_V": {"mean": -0.807, "standard_error": 0.086, "cells": 125, "mean_from_the_stack_with_no_layer": -0.549}, "r2SCAN": {"vacuum_step_hafnia_less_silica_eV": -0.902, "slab_gap_eV": 4.229, "highest_filled_state_shares": {"O": 0.95, "Si": 0.0, "Hf": 0.04, "Ca": 0.0, "Pr": 0.01}, "lowest_empty_state_shares": {"O": 0.55, "Si": 0.01, "Hf": 0.3, "Ca": 0.08, "Pr": 0.06}, "threshold_shift_V": -0.124, "largest_force_left_eV_per_angstrom": 0.08, "dopants": {"Ca": {"effective_coordination_number": 4.75, "oxygen_bond_angstrom": 2.302, "share_of_its_oxygens_on_Si": 0.69, "share_of_its_oxygens_on_Hf": 0.31}, "Pr": {"effective_coordination_number": 5.38, "oxygen_bond_angstrom": 2.411, "share_of_its_oxygens_on_Si": 0.58, "share_of_its_oxygens_on_Hf": 0.47}}, "Si_O_Si_bridges": 41, "oxygens_on_one_Si": 14, "O_O_bonds": 0}, "structure_from_the_learned_potentials": {"cell_angstrom": [10.5, 10.5, 29.0], "elements": "O Si O Si O O O O O O Si O Si O O O O Si O Si O O O Si O O Si O O O O Si Si Si O O Si O Si O O O O O O O Si Si Si O Si O Si Si O Si O O O O Si O Si Si O O O O O O Si O O Hf O O O O O O O Hf O O Hf O O Hf Hf Hf Hf O O O O O Hf O O O O O Hf O Hf Hf Hf O Hf O Hf Hf O O O Hf O Hf Hf O O O O Hf O O O O O O Hf O O Hf O O Hf O O Hf Hf O O O O O O Ca O Pr Ca O O O O Ca Pr Pr Pr O Ca O", "tags": "100011000101101101011011100110011111000111001110001001111000010000000100112112122211122211122211212112212121122112112112212212222112221121122211111111111111111111", "positions_angstrom": [[0.949, 3.267, 10.406], [8.499, 0.38, 6.529], [6.005, 5.307, 8.121], [9.253, 5.872, 7.064], [7.416, 5.032, 12.22], [7.058, 3.699, 9.894], [2.183, 1.842, 8.31], [8.112, 10.235, 7.972], [0.698, 2.908, 6.39], [6.479, 8.974, 9.57], [9.8, 2.844, 7.237], [0.715, 2.054, 12.674], [0.994, 1.934, 9.443], [5.594, 0.103, 7.503], [3.288, 3.819, 12.43], [6.691, 7.629, 16.159], [1.512, 9.627, 7.979], [7.212, 8.608, 10.984], [10.091, 1.973, 8.573], [9.4, 6.731, 9.886], [4.46, 4.031, 10.0], [7.318, 10.379, 5.517], [6.644, 1.062, 9.787], [3.703, 4.81, 11.236], [6.643, 1.847, 12.509], [7.854, 5.862, 6.232], [1.434, 7.113, 6.215], [1.187, 0.693, 10.484], [2.75, 8.19, 9.968], [1.994, 0.681, 5.949], [9.397, 4.352, 7.603], [1.111, 0.544, 12.124], [10.095, 2.13, 16.156], [0.185, 3.387, 11.861], [4.68, 5.974, 11.793], [6.011, 5.726, 14.2], [5.011, 2.874, 6.314], [5.503, 6.865, 6.014], [4.252, 7.87, 6.022], [9.174, 5.207, 10.296], [5.892, 2.766, 18.574], [10.432, 10.086, 12.603], [9.069, 6.907, 8.328], [4.816, 9.271, 5.306], [0.388, 7.164, 10.191], [6.344, 7.789, 12.055], [8.072, 4.247, 11.017], [2.5, 8.381, 8.37], [2.096, 2.129, 6.705], [8.59, 2.023, 6.507], [5.544, 6.676, 12.964], [5.71, 4.23, 5.733], [5.738, 3.947, 8.998], [1.819, 7.084, 10.871], [9.069, 3.058, 11.634], [6.44, 0.723, 11.382], [2.448, 5.624, 10.617], [1.685, 7.072, 7.834], [0.053, 6.23, 6.096], [9.991, 10.393, 6.223], [1.025, 9.971, 6.448], [8.559, 7.763, 10.8], [6.66, 10.376, 8.685], [6.28, 5.552, 6.52], [3.852, 8.416, 7.489], [5.303, 1.534, 5.432], [3.381, 3.003, 6.28], [5.571, 2.79, 7.859], [1.128, 8.597, 5.62], [0.328, 4.558, 12.95], [5.718, 0.02, 5.88], [2.946, 6.941, 5.529], [1.584, 2.648, 18.951], [7.548, 9.408, 16.407], [6.42, 9.372, 21.874], [6.479, 0.566, 17.079], [4.608, 7.678, 13.865], [6.418, 4.126, 21.875], [0.264, 3.613, 16.49], [8.171, 3.799, 23.686], [8.17, 9.051, 23.687], [4.668, 5.24, 22.169], [1.298, 5.398, 20.103], [1.01, 8.454, 15.456], [9.953, 1.545, 19.446], [9.919, 9.374, 21.871], [1.177, 1.357, 23.634], [8.169, 10.488, 22.161], [6.107, 7.42, 19.745], [2.714, 1.191, 19.525], [6.011, 4.762, 18.156], [9.922, 1.399, 21.68], [4.671, 1.357, 23.633], [2.916, 4.127, 21.876], [4.963, 6.792, 17.985], [2.311, 7.959, 18.445], [4.67, 10.487, 22.162], [4.243, 8.066, 20.041], [1.167, 3.797, 23.694], [8.81, 2.339, 15.164], [8.21, 0.541, 19.892], [6.419, 6.65, 21.684], [2.919, 7.903, 23.266], [9.556, 3.433, 19.246], [2.918, 2.65, 23.261], [8.546, 6.574, 17.04], [9.92, 2.653, 23.262], [3.73, 8.406, 16.321], [4.108, 9.006, 18.21], [1.165, 9.05, 23.688], [1.169, 5.238, 22.168], [0.633, 4.425, 18.434], [6.213, 9.16, 18.711], [2.922, 1.404, 21.674], [8.451, 9.61, 14.702], [3.038, 6.35, 19.54], [4.665, 3.797, 23.69], [1.737, 7.059, 16.694], [4.835, 6.639, 15.741], [9.922, 4.122, 21.875], [8.162, 1.36, 23.631], [4.838, 5.381, 20.012], [1.175, 6.61, 23.638], [1.168, 10.49, 22.161], [7.437, 6.158, 18.929], [2.924, 6.653, 21.682], [2.918, 9.378, 21.879], [9.919, 6.649, 21.684], [8.171, 6.609, 23.639], [2.792, 6.006, 15.339], [6.401, 0.854, 19.113], [6.417, 1.4, 21.675], [4.67, 9.047, 23.687], [6.42, 7.901, 23.266], [4.61, 0.336, 19.948], [4.954, 4.627, 16.492], [9.92, 7.906, 23.263], [10.498, 6.19, 17.481], [2.515, 0.161, 12.838], [6.417, 2.652, 23.259], [8.171, 5.239, 22.166], [4.669, 6.607, 23.643], [3.659, 2.008, 14.911], [3.196, 0.282, 17.761], [4.974, 0.112, 11.548], [9.11, 6.436, 15.088], [7.551, 4.772, 16.785], [8.717, 0.903, 13.37], [8.851, 8.51, 17.478], [2.425, 10.417, 15.362], [5.361, 2.369, 16.272], [9.758, 1.236, 17.478], [1.095, 0.228, 19.997], [1.801, 7.638, 12.357], [2.444, 5.342, 17.867], [3.769, 8.877, 12.076], [8.167, 4.523, 14.35], [2.064, 3.829, 14.624], [10.138, 8.036, 13.686], [7.592, 10.046, 11.671], [4.243, 1.852, 12.746], [0.806, 1.432, 15.332]]}, "structure_after_r2SCAN": {"cell_angstrom": [10.5, 10.5, 29.0], "elements": "O Si O Si O O O O O O Si O Si O O O O Si O Si O O O Si O O Si O O O O Si Si Si O O Si O Si O O O O O O O Si Si Si O Si O Si Si O Si O O O O Si O Si Si O O O O O O Si O O Hf O O O O O O O Hf O O Hf O O Hf Hf Hf Hf O O O O O Hf O O O O O Hf O Hf Hf Hf O Hf O Hf Hf O O O Hf O Hf Hf O O O O Hf O O O O O O Hf O O Hf O O Hf O O Hf Hf O O O O O O Ca O Pr Ca O O O O Ca Pr Pr Pr O Ca O", "tags": "100011000101101101011011100110011111000111001110001001111000010000000100112112122211122211122211212112212121122112112112212212222112221121122211111111111111111111", "positions_angstrom": [[0.927, 3.331, 10.36], [8.499, 0.38, 6.529], [6.005, 5.307, 8.121], [9.253, 5.872, 7.064], [7.375, 5.076, 12.184], [7.067, 3.707, 9.879], [2.183, 1.842, 8.31], [8.112, 10.235, 7.972], [0.698, 2.908, 6.39], [6.492, 8.968, 9.554], [9.8, 2.844, 7.237], [0.784, 2.148, 12.63], [0.998, 1.974, 9.433], [5.594, 0.103, 7.503], [3.275, 3.905, 12.422], [6.678, 7.776, 16.035], [1.512, 9.627, 7.979], [7.241, 8.64, 10.966], [10.091, 1.973, 8.573], [9.412, 6.77, 9.882], [4.455, 4.02, 9.993], [7.318, 10.379, 5.517], [6.613, 1.07, 9.768], [3.712, 4.85, 11.206], [6.562, 1.884, 12.458], [7.854, 5.862, 6.232], [1.434, 7.113, 6.215], [1.254, 0.752, 10.471], [2.762, 8.206, 9.964], [1.994, 0.681, 5.949], [9.397, 4.352, 7.603], [1.106, 0.621, 12.099], [10.041, 2.347, 16.038], [0.192, 3.452, 11.833], [4.72, 6.008, 11.706], [6.03, 5.744, 14.173], [5.011, 2.874, 6.314], [5.503, 6.865, 6.014], [4.252, 7.87, 6.022], [9.164, 5.256, 10.316], [5.893, 2.941, 18.413], [10.349, 10.238, 12.481], [9.069, 6.907, 8.328], [4.816, 9.271, 5.306], [0.413, 7.176, 10.128], [6.432, 7.775, 12.03], [8.06, 4.278, 11.007], [2.5, 8.381, 8.37], [2.096, 2.129, 6.705], [8.59, 2.023, 6.507], [5.608, 6.655, 12.893], [5.71, 4.23, 5.733], [5.738, 3.947, 8.998], [1.816, 7.107, 10.852], [9.07, 3.102, 11.63], [6.376, 0.736, 11.356], [2.455, 5.657, 10.587], [1.685, 7.072, 7.834], [0.053, 6.23, 6.096], [9.991, 10.393, 6.223], [1.025, 9.971, 6.448], [8.628, 7.854, 10.785], [6.66, 10.376, 8.685], [6.28, 5.552, 6.52], [3.852, 8.416, 7.489], [5.303, 1.534, 5.432], [3.381, 3.003, 6.28], [5.571, 2.79, 7.859], [1.128, 8.597, 5.62], [0.308, 4.621, 12.927], [5.718, 0.02, 5.88], [2.946, 6.941, 5.529], [1.588, 2.859, 18.731], [7.503, 9.566, 16.311], [6.395, 9.596, 21.722], [6.466, 0.766, 16.92], [4.641, 7.678, 13.753], [6.392, 4.349, 21.723], [0.145, 3.864, 16.335], [8.145, 4.023, 23.534], [8.145, 9.275, 23.535], [4.643, 5.464, 22.017], [1.262, 5.608, 19.962], [1.015, 8.682, 15.374], [9.924, 1.734, 19.312], [9.893, 9.597, 21.718], [1.151, 1.581, 23.482], [8.143, 10.712, 22.008], [6.116, 7.635, 19.589], [2.697, 1.42, 19.375], [5.982, 4.926, 18.052], [9.897, 1.623, 21.527], [4.645, 1.581, 23.481], [2.891, 4.35, 21.724], [4.945, 6.986, 17.863], [2.303, 8.134, 18.301], [4.645, 10.711, 22.009], [4.259, 8.242, 19.91], [1.142, 4.021, 23.542], [8.751, 2.492, 15.039], [8.182, 0.741, 19.753], [6.394, 6.874, 21.532], [2.893, 8.127, 23.113], [9.549, 3.625, 19.137], [2.893, 2.874, 23.109], [8.51, 6.754, 16.94], [9.894, 2.877, 23.11], [3.753, 8.607, 16.172], [4.081, 9.178, 18.072], [1.139, 9.274, 23.536], [1.144, 5.462, 22.016], [0.599, 4.626, 18.312], [6.198, 9.363, 18.537], [2.896, 1.627, 21.521], [8.446, 9.77, 14.626], [3.018, 6.536, 19.4], [4.64, 4.021, 23.537], [1.694, 7.231, 16.574], [4.816, 6.765, 15.644], [9.897, 4.346, 21.723], [8.137, 1.584, 23.479], [4.8, 5.536, 19.864], [1.15, 6.834, 23.485], [1.142, 10.713, 22.008], [7.421, 6.323, 18.812], [2.898, 6.877, 21.529], [2.892, 9.602, 21.727], [9.893, 6.873, 21.532], [8.146, 6.833, 23.487], [2.748, 6.156, 15.238], [6.376, 1.047, 18.953], [6.392, 1.624, 21.523], [4.645, 9.271, 23.535], [6.395, 8.125, 23.114], [4.589, 0.54, 19.795], [4.895, 4.784, 16.421], [9.894, 8.129, 23.111], [10.469, 6.392, 17.375], [2.471, 0.184, 12.855], [6.392, 2.876, 23.107], [8.146, 5.463, 22.014], [4.644, 6.83, 23.491], [3.714, 2.147, 14.838], [3.113, 0.428, 17.655], [4.917, 0.116, 11.508], [9.126, 6.635, 14.995], [7.514, 4.934, 16.643], [8.657, 1.04, 13.274], [8.8, 8.681, 17.396], [2.426, 10.635, 15.358], [5.573, 2.621, 15.992], [9.684, 1.453, 17.348], [1.078, 0.467, 19.853], [1.748, 7.681, 12.326], [2.417, 5.525, 17.741], [3.728, 8.893, 12.093], [8.268, 4.69, 14.3], [2.084, 3.935, 14.589], [10.137, 8.243, 13.642], [7.546, 10.086, 11.66], [4.167, 1.897, 12.661], [0.812, 1.695, 15.268]]}, "notes_on_the_results": {"known_limit": "Where our DFT code holds a lanthanide's 4f shell in the core, it uses pslibrary's PAW files with an added f projector. That projector was set by agreement with VASP, so a repeat in VASP isn't wholly independent. "}, "run_times": ["melt and quench of 2 cells with the learned potential PET-MAD, 64 runs (162 atoms): 2,072 to 5,404 s each on 4 vCPUs (AMD EPYC, Intel Xeon).", "r²SCAN relaxation in our DFT code, 126 runs (162 atoms): 146 to 1,388 s each on 16 vCPUs (AMD EPYC, Intel Xeon).", "HSE06 single point in our DFT code, 4 runs (162 atoms): 453 to 1,267 s each on 16 vCPUs (AMD EPYC, Intel Xeon)."]}